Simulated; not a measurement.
{"formula": "ZnWO4", "space_group": "P2/c", "property": "the optical frequencies, with the atoms that move in each", "method": {"name": "lattice dynamics at Γ, starting from the crystal as relaxed in BLYP", "program": "our DFT code", "run_in": "BLYP", "as_run": ["Our DFT code calculated the vibrations at Γ by perturbation theory in BLYP, for the relaxed crystal."], "in_general": "The harmonic frequencies at the zone centre of the primitive cell are calculated in the ground state's own method and magnetic order, for a metal or an insulator. They leave out the longitudinal shift, anharmonicity and the rest of the zone, so they can't show that a crystal is stable. Against 15 or more crystals' measurements, r²SCAN's and HSE06's highest frequency was typically 2 or 3% off, more if soft. Our DFT code gives the force constants, or VASP the forces on displaced atoms, from which our own scripts take them. The scripts impose the crystal's symmetry and the acoustic sum rule, and find the modes."}, "notes": ["Our DFT code calculated the vibrations at Γ by perturbation theory in BLYP, for the relaxed crystal."], "values": {"lowest_optical_vibration_at_Γ_in_cm⁻¹": 68, "highest_vibration_at_Γ_without_the_longitudinal_shift_in_cm⁻¹": 844}, "structure": {"cell": {"a": 4.782, "b": 5.942, "c": 4.994, "beta": 91.32}, "sites": [["Zn", "2e", 0, 0.1895, 0.25], ["W", "2f", 0.5, 0.681, 0.25], ["O", "4g", 0.2461, 0.1315, 0.5936], ["O", "4g", 0.286, 0.3944, 0.0601]], "relaxed_in": "BLYP", "starting_structure": "a measured one from the Crystallography Open Database"}, "notes_on_the_results": {"notes": ["Optical vibrations at Γ in cm⁻¹, each with the element that has the largest share of its kinetic energy: 68 (72% W), 104 (80% Zn), 114 (79% Zn), 119 (52% Zn), 121 (72% Zn), 161 (74% Zn), 162 (74% Zn), 162 (71% W), 182 (71% O), 224 (80% O), 255 (98% O), 256 (83% O), 258 (41% W), 271 (74% O), 297 (99% O), 304 (98% O), 322 (81% O), 329 (90% O), 332 (97% O), 384 (98% O), 401 (100% O), 410 (97% O), 466 (98% O), 467 (97% O), 498 (100% O), 515 (90% O), 611 (95% O), 621 (97% O), 662 (96% O), 713 (89% O), 735 (91% O), 807 (99% O), 844 (96% O). In a polar crystal these are the transverse frequencies.", "Each element's frequency in cm⁻¹, if one of its atoms moved in every primitive cell, all in step, with the other atoms held, as a root mean square over sites and directions: Zn 149, W 241 and O 481. The root mean square of all the frequencies at Γ, with the three acoustic ones as zero, is 409 cm⁻¹."]}, "run_times": {"this_calculation": ["Our DFT code, BLYP DFPT Γ-point phonons with their ground state (12 atoms, 96 k-points): 49 s on 16 vCPUs (Intel Xeon)."]}}